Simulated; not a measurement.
{"formula": "BiInS2", "space_group": "R-3m", "property": "band gap", "method": {"name": "HSE06, without phonons or spin–orbit coupling, but for the values that name the coupling", "program": "dft", "known_error": "In our tests HSE06 closed several narrow gaps, of up to 0.3 eV, and an optical one of 0.75 eV. A zero can also be false where the real crystal has a lower symmetry."}, "notes": ["The calculation keeps the crystal's symmetry, so it could miss a gap that needs orbitals or charges to order, or atoms to pair."], "values": {"band_gap_eV": 0.0, "band_gap_with_spin_orbit_eV": 0.0}, "structure": {"cell": {"a": 3.726, "c": 25.308}, "sites": [["Bi", "3a", 0, 0, 0], ["In", "3b", 0, 0, 0.5], ["S", "6c", 0, 0, 0.109]], "relaxed_in": "r²SCAN+rVV10", "starting_structure": "a calculated one from the Alexandria database"}, "ground_state": {"method": "r²SCAN+rVV10", "program": "dft", "energy_above_hull_meV_per_atom": 30, "band_gap_eV": 0.0, "band_gap_with_spin_orbit_eV": 0.0, "magnetic_order": "none"}, "notes_on_the_results": {"notes": ["When HSE06 is made self-consistent with spin–orbit coupling, there is still no gap."]}, "run_times": {"this_property": ["HSE06 single point with band energies (4 atoms, 196 k-points, bands at 5 k-points): 50 s on 16 vCPUs (AMD EPYC).", "r²SCAN+SOC single point with band energies (4 atoms, 338 k-points, with a search for the band edges over many further k-points): 6 s on 16 vCPUs (Intel Xeon).", "HSE06+SOC single point with band energies (4 atoms, 196 k-points, bands at 3 k-points): 2.9 min on 16 vCPUs (AMD EPYC).", "r²SCAN single point, 2 runs (4 atoms): 5 s (100 k-points) and 14 s (2,700 k-points) on 4 vCPUs (AMD EPYC).", "r²SCAN single point with band energies (4 atoms, 512 k-points, bands at 267 k-points): 13 s on 4 vCPUs (AMD EPYC).", "Together these used 63 vCPU-minutes."]}}